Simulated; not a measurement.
{"formula": "NiO2", "space_group": "P-3m1", "property": "core-level binding energy in X-ray photoemission", "of": {"line": "Ni 2p3/2"}, "method": {"name": "r²SCAN+U (U = 2.4 eV on Ni) without the valence electrons' spin–orbit coupling, with a core electron taken out of one atom in a supercell of 54 atoms, and the valence electrons relaxed (ΔSCF)", "program": "dft", "known_error": "We have set no line with a U against a measurement. Without one, r²SCAN's own energies in crystals with a gap were usually too high, by up to 1.3 eV for a 1s line and 3.8 for others."}, "notes": ["The hole leaves the supercell charged. The DFT code adds 0.22 eV for its periodic images, with the electrons' permittivity of 4.4 to 13.5 that it gives in r²SCAN.", "Counted from the valence band's top, an energy tells as much of that top as of the atom's charge, and a spectrum that is counted from the Fermi level would lie higher.", "The energies are the calculation's own, with no measured line to set their scale. In the supercell, the DFT code's search for a lower state of the electrons was off. Satellites, vibrations and surfaces are left out.", "The remaining notes are on the crystal's structure and ground state.", "In a compound of low-spin Fe, Co or Ni without moments, the gap in r²SCAN+U+rVV10 can be too wide as well as too narrow."], "structure": {"cell": {"a": 2.77, "c": 4.35}, "sites": [["Ni", "1a", 0, 0, 0], ["O", "2d", "1/3", "2/3", 0.2171]], "relaxed_in": "r²SCAN+U+rVV10 (U = 2.4 eV on Ni)", "starting_structure": "a calculated one from the Materials Project"}, "values": {"binding_energy_from_the_valence_band_top_eV": 857.59, "counted_from": "the valence band's top"}, "ground_state": {"method": "r²SCAN+U+rVV10", "program": "dft", "energy_above_hull_meV_per_atom": 156, "magnetic_order": "none"}, "notes_on_the_results": {"notes": ["The same calculation in plain r²SCAN gives 857.99 eV."]}, "run_times": {"this_property": ["r²SCAN+U single point (3 atoms, 324 k-points): 3 s on 4 vCPUs (AMD EPYC).", "r²SCAN DFPT permittivity and Born charges with their ground state (3 atoms, 756 k-points, 756-point k-mesh for the density and further k-points of its own for the field's response): 16 s on 4 vCPUs (AMD EPYC).", "pydefect, image-charge correction: 1 s on 4 vCPUs (AMD EPYC).", "r²SCAN+U ΔSCF core-level binding energy from a ground state and a spin-polarised core-hole run (54 atoms, 18 k-points): 83 s on 16 vCPUs (Intel Xeon).", "r²SCAN+U+rVV10 single point (3 atoms, 324 k-points): 6 s on 4 vCPUs (AMD EPYC).", "r²SCAN single point (3 atoms, 324 k-points): 3 s on 4 vCPUs (AMD EPYC).", "r²SCAN ΔSCF core-level binding energy from a ground state and a spin-polarised core-hole run (54 atoms, 18 k-points): 52 s on 16 vCPUs (Intel Xeon).", "Together these used 38 vCPU-minutes."]}}